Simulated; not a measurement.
{"formula": "La3CoO7", "space_group": "Cmcm", "property": "relaxed structure and formation energy", "method": {"name": "r²SCAN+U (U = 2.3 eV on Co)", "program": "dft", "known_error": "On oxides and halides with a U in our tests, it missed measured formation enthalpies by 0.03 eV per atom and volumes by 1% on average. Its competing phases and elements may have used any of our builds. Put on one zero, their energies agreed within 0.13 meV per atom in nine of ten, but about one magnetic run in fifty ended in another state."}, "notes": ["A learned potential took the relaxation's first steps, and DFT finished it. No distortion of lower symmetry was looked for, except any that an order of spins or orbitals brings, so the crystal may be unstable against one.", "The hull is built from a list of measured and predicted phases of these elements, in the same method. Most of those were relaxed by a learned potential and then loosely by DFT, which in a few left the potential's cell as it was.", "The energies of the metals with a U, and of O₂, F₂ and Cl₂, each have a shift that is fitted to measured formation enthalpies.", "The states at the Fermi level are averaged over about 0.1 eV.", "A label such as La1 counts that element's sites, in the structure's order.", "The formation energy is relative to double hcp La, Co's fitted energy and O₂'s fitted energy.", "Our list of phases has no other structure of this formula, so none was compared.", "r²SCAN+U can choose the wrong magnetic order, or give one to a crystal that really has none."], "caution": "Some of these results are doubtful; see the notes after them.", "values": {"formation_energy_eV_per_atom": -2.8, "energy_above_hull_meV_per_atom": 124, "band_gap_eV": 0.0, "states_at_fermi_level_per_eV_per_atom": 0.2, "unenhanced_sommerfeld_coefficient_mJ_per_K2_per_mol_of_atoms": 0.47, "density_g_per_cm3": 6.37, "volume_Å3_per_atom": 13.92, "magnetic_order": "ferromagnetic", "kind_of_order_is_decided_in_this_method": false, "net_moment_μB_per_formula_unit": 2.12, "dimensions_of_bonding": 3, "is_polar": false, "nearest_neighbours_Å": {"Co–O": 1.86, "La–O": 2.3}, "neighbours": {"La1": "8 O (4 at 2.40 and 4 at 2.73 Å) [distorted LaO₈ cube; 2 more O at 3.55 Å]", "La2": "7 O at 2.30 to 2.74 Å [2 more O at 3.06 Å]", "Co": "6 O (4 at 1.86 and 2 at 1.97 Å) [CoO₆ octahedron]", "O1": "2 Co at 1.97 Å (145° apart) and 2 La at 2.45 Å", "O2": "4 La (1 at 2.30, 1 at 2.35 and 2 at 2.40 Å)", "O3": "1 Co at 1.86 Å and 3 La (1 at 2.44, 1 at 2.73 and 1 at 2.74 Å)"}, "shortest_distances_of_other_pairs_Å": {"La–Co": 3.25, "La–La": 3.71, "Co–Co": 3.76}, "lowest_mixture_of_other_formulas": [{"formula": "La2O2(O2)", "space_group": "C2/m", "share_of_atoms": 0.545, "formation_energy_eV_per_atom": -3.24, "structure_is_by_analogy": true}, {"formula": "LaCoO3", "space_group": "R-3c", "share_of_atoms": 0.455, "formation_energy_eV_per_atom": -2.546, "structure_is_from": "the Materials Project"}], "energy_above_that_mixture_meV_per_atom": 124}, "structure": {"cell": {"a": 11.29, "b": 7.21, "c": 7.522}, "sites": [["La", "4a", 0, 0, 0], ["La", "8g", 0.2112, 0.3393, 0.25], ["Co", "4b", 0, 0.5, 0], ["O", "4c", 0, 0.4184, 0.25], ["O", "8g", 0.1304, 0.039, 0.25], ["O", "16h", 0.1189, 0.3261, 0.5428]], "relaxed_in": "r²SCAN+U (U = 2.3 eV on Co)", "before_relaxation": {"source": "a guess, made by putting other elements into another crystal's structure, and relaxing or resizing it with learned potentials", "space_group": "Cmcm", "cell": {"a": 11.119, "b": 7.27, "c": 7.538}, "sites": [["La", "4a", 0, 0, 0], ["La", "8g", 0.2116, 0.3352, 0.25], ["Co", "4b", 0, 0.5, 0], ["O", "4c", 0, 0.4166, 0.25], ["O", "8g", 0.1305, 0.0382, 0.25], ["O", "16h", 0.1193, 0.3277, 0.5446]]}}, "notes_on_the_results": {"notes": ["Through its 8 O, La1 shares edges with 10 La and 2 Co. Through its 7 O, La2 shares edges with 6 La and 2 Co, and corners with 3 La and 2 Co. Through its 6 O, Co shares edges with 6 La, and corners with 4 La and 2 Co (Co–O–Co 145°).", "The relaxed crystal is itself among the listed phases, one built by analogy with a form of La₃IrO₇.", "The magnetic order is undecided, since the lowest states are too close to rank with confidence.", "Occupations of the d shells' natural orbitals, out of 1 for each spin, with U = 2.3 eV on Co: Co, majority 1.00 × 2, 0.99, 0.76, 0.68 and minority 0.99, 0.52, 0.42, 0.37, 0.23.", "The electrons with a U may settle in several states, and this is the lowest that a search found in this cell.", "The crystal comes out as a metal with its U, which suits insulators: a U favours moments, and an order of charges or orbitals that would open a gap can be missed."]}, "run_times": {"relaxation_and_ground_state": ["The learned potential PET-OMat, first guess at the structure, which DFT may not use (22 atoms): 12 s on 4 vCPUs (AMD EPYC).", "r²SCAN+U single point, 15 runs (22 atoms): from 10 s (16 k-points, spin-polarised, light settings) to 44 s (36 k-points, spin-polarised) on 4 vCPUs (AMD EPYC), summing to 6.5 min.", "r²SCAN+U single point, 13 runs (spin-polarised): from 10 s (22 atoms, 72 k-points, light settings) to 1.8 min (44 atoms, 192 k-points) on 16 vCPUs (AMD EPYC), summing to 7.8 min.", "r²SCAN+U search for the lowest filling of the orbitals, 2 runs (22 atoms, 8 k-points, spin-polarised, light settings): 25 s to 2.8 min each on 4 vCPUs (AMD EPYC).", "r²SCAN+U relaxation, 2 runs (spin-polarised): 31 s (22 atoms, 128 k-points, 6 steps) and 46 s (44 atoms, 30 k-points, 5 steps) on 16 vCPUs (AMD EPYC).", "r²SCAN+U single point with band energies, 2 runs (22 atoms, 384 k-points, spin-polarised): 43 s (bands at 52 k-points) and 60 s (bands at 154 k-points) on 16 vCPUs (AMD EPYC).", "Together these used 3.5 vCPU-hours."]}}